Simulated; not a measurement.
{"formula": "LiTaO2F2", "space_group": "P2_1/c", "property": "electric field gradients and quadrupole couplings", "method": {"name": "r²SCAN", "program": "dft", "known_error": "In our tests on 74 crystals, 83 quadrupole couplings of various elements lay typically 10% from the measured ones, and within 25% four times in five, though small ones can be far off."}, "notes": ["The gradients are for atoms at rest. Vzz is the tensor's principal value of largest size. A coupling is the size of eQVzz/h, for the isotope's tabulated quadrupole moment Q (Stone, IAEA, INDC(NDS)-0833, 2021). A site's number counts its element's sites in the structure's order.", "Spin–orbit coupling is left out, which can move the gradients at and beside Ta. In our tests it moved some heavy elements' by next to nothing, and Bi's in Bi₂Se₃ by over half.", "The remaining notes are on the crystal's structure and ground state.", "In a wide-gap oxide of Ti, V, Nb, Ta, Mo or W, the gap in r²SCAN is typically 0 to 15% below the measured edge of absorption, by our tests."], "caution": "Some of these results are doubtful; see the notes after them.", "values": {"sites": {"Li": {"Vzz_1e21_V_per_m2": 0.053, "asymmetry": 0.47, "Vzz_axis": "at 37° to its shortest bond (to F)", "isotope": "7Li", "quadrupole_coupling_size_MHz": 0.051, "highest_NQR_line_MHz": 0.026}, "Ta": {"Vzz_1e21_V_per_m2": -16.8, "asymmetry": 0.22, "isotope": "181Ta", "quadrupole_coupling_size_MHz": 1289, "highest_NQR_line_MHz": 275}, "O1": {"Vzz_1e21_V_per_m2": 1.79, "asymmetry": 0.78, "isotope": "17O", "quadrupole_coupling_size_MHz": 1.11, "highest_NQR_line_MHz": 0.305}, "O2": {"Vzz_1e21_V_per_m2": 1.93, "asymmetry": 0.69, "isotope": "17O", "quadrupole_coupling_size_MHz": 1.19, "highest_NQR_line_MHz": 0.333}, "F1": {"Vzz_1e21_V_per_m2": -5.47, "asymmetry": 0.98}, "F2": {"Vzz_1e21_V_per_m2": 5.41, "asymmetry": 0.33}}}, "structure": {"cell": {"a": 7.539, "b": 5.056, "c": 7.286, "beta": 102.2}, "sites": [["Li", "4e", 0.146, 0.2302, 0.3408], ["Ta", "4e", 0.3308, 0.7366, 0.1774], ["O", "4e", 0.3004, 0.6131, 0.9294], ["O", "4e", 0.4465, 0.0739, 0.8001], ["F", "4e", 0.0906, 0.5693, 0.1923], ["F", "4e", 0.1889, 0.0634, 0.0844]], "relaxed_in": "r²SCAN", "starting_structure": "a guess, made by putting other elements into another crystal's structure, and relaxing or resizing it with learned potentials"}, "ground_state": {"method": "r²SCAN", "program": "dft", "energy_above_hull_meV_per_atom": 7, "magnetic_order": "none"}, "notes_on_the_results": {"notes": ["Where the asymmetry is near 1, Vzz's sign and axis say little."]}, "run_times": {"this_property": ["r²SCAN single point with electric field gradients (24 atoms, 150 k-points): 8 s on 16 vCPUs (Intel Xeon)."]}}